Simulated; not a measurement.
{"reaction": "CI2 → CI + I", "what": "Loss of I from carbon diiodide as a radical, in the gas", "about": "Each species is calculated as one uncharged molecule in vacuum, in its lowest form found, whatever its form in a real solid, liquid or vapour. Molecules are chosen to fill series, and some have never been made.", "series": ["Loss of I from MI2 as a radical, in the gas", "Loss of X from CX2 as a radical, in the gas", "Loss of I from CIₙ as a radical, in the gas"], "method": {"program": "The DFT code, in Gaussian basis sets, with all electrons and scalar relativity (X2C).", "structures": "Shapes, conformers and spins were searched with the learned potential OrbMol-v2. The lowest few of each spin were then relaxed in PBE0-D3(BJ), which also gave the harmonic vibrations. That used x2c-TZVPPall on C and H, and the energies' basis on other atoms.", "energies": "Single points on those structures, each with a search for lower electronic states, in x2c-TZVPPall (quadruple zeta from K on) with added diffuse functions, and with no counterpoise correction. Open shells are unrestricted, and so is a singlet where that lowers it. Each species has the spin that is lowest in ωB97M-V, which is the main method. ωB97M(2) is a double hybrid.", "CCSD(T)": "On restricted Hartree–Fock orbitals, in x2c-TZVPPall, plus MP2's change on going to x2c-QZVPPall with added diffuse functions. Hf to Hg instead have cc-pwCVTZ-PP and cc-pwCVQZ-PP, with core potentials. The valence is correlated, with any shells just under it, and the rest is frozen. It isn't extrapolated to a complete basis.", "thermal_terms": "An ideal gas at 1 bar, of rigid rotors with PBE0-D3(BJ)'s unscaled harmonic vibrations. The entropy of modes under about 100 cm⁻¹ is damped by Grimme's formula. Only one conformer counts, so entropies and free energies of floppy molecules are rough. All the methods share these terms, and the spin–orbit shift.", "charges_and_bond_orders": "Intrinsic charges and spin populations come from the DFT code's own form of intrinsic atomic orbitals, and bond orders are Wiberg–Mayer indices in similar orbitals.", "spin_orbit_coupling": "Its shift is that of self-consistent two-component PBE0, in a triple-zeta basis with spin–orbit core potentials on heavy atoms. A light degenerate radical has its first-order lowering instead, and a free F, Cl or Br atom has its hydride's shift plus that lowering (an atom's from the DFT code's built-in PBE atom)."}, "check_against_measurements": "On 36 measured main-group bond enthalpies (nearly all to H, halogens or alkyls, and none of them to Ga or In), ωB97M-V is off by a mean of 10 kJ/mol (3.1%), and passes the marks that were set beforehand. Its changes between like molecules are 18% off, and 40 of the 40 clear ones have the right sign. The other methods' mean errors are PBE0-D3(BJ) 4.7% on 39, r²SCAN-D4 5.4% on 39, ωB97M(2) 3.3%, CCSD(T) 3.3% on 38. Cases that the two ωB97M functionals were probably fitted to don't count for those.", "check_of_the_search": "Of 139 random reactions that were searched again, with 2.5 times the effort and other random starts, 0 of 263 species and 2 of 32 saddles came out over 4 kJ/mol lower. The largest fall in a barrier was 41 kJ/mol (13%). The reaction enthalpies moved by a mean of 0.1 kJ/mol (0.04%). That leaves out 1 whose repeat hadn't ended.", "doubts": ["Some of these results are doubtful; see the notes after them."], "products_less_reactants": {"enthalpy_at_298_K_kJ_per_mol": {"ωB97M-V": 184.0, "PBE0-D3(BJ)": 202.5, "r²SCAN-D4": 202.8, "ωB97M(2)": 197.8, "CCSD(T)": 195.5}, "agreement": "The 5 values agree on its sign. They span 19 kJ/mol, or 10% of ωB97M-V's.", "its_parts_kJ_per_mol": {"ωB97M-V electronic energy": 223.3, "spin–orbit shift": -38.4, "PBE0-D3(BJ) zero-point energy": -3.6, "heating to 298 K": 2.6}, "PBE0-D3(BJ)_entropy_at_298_K_J_per_mol_K": 115, "ωB97M-V_Gibbs_energy_at_1_bar_kJ_per_mol": {"298 K": 150, "500 K": 126, "700 K": 102}, "D3(BJ)_dispersion's_part_of_PBE0's_value_kJ_per_mol": 6.1}, "the_broken_bond_in_PBE0-D3(BJ)": {"ligand": "I", "distances_Å": {"C–I": 2.073}, "bond_order": 1.37, "relaxed_force_constant_N_per_m": 206, "ligand's_intrinsic_charge_e": 0.24, "ligand's_Bader_charge_e": 0.18, "electronic_energy_to_part_the_unrelaxed_fragments_kJ_per_mol": 243, "their_relaxation_afterwards_kJ_per_mol": {"the rest": -2, "the ligand": 0}}, "ceilings_on_the_rate": {"method": "A rough ceiling, as no path was searched: the equilibrium constant, times the rate at which the two products would rejoin if every collision of hard spheres 5 Å across did so, and at most kT/h. A barrier to rejoining, a change of spin or the need to line up makes the real rate lower, perhaps by powers of ten. It's the forward rate alone, in the high-pressure limit, so a small molecule at a reactor's pressure can be far slower, and a surface far faster. The rates aren't checked against measurements, and an error of 10 kJ/mol changes one 8-fold at 300 °C. The methods share their entropies, whose error can be tenfold too, and isn't in the spread.", "200 °C": {"log10_of_the_rate_per_s": {"ωB97M-V": -4.6, "PBE0-D3(BJ)": -6.6, "r²SCAN-D4": -6.6, "ωB97M(2)": -6.1, "CCSD(T)": -5.8}, "spread_across_methods_in_powers_of_ten": 2.1, "in_ωB97M-V": {"set_by": "the products' parting", "ΔH_kJ_per_mol": 185, "log10_of_the_prefactor_of_exp(−ΔH/RT)_per_s": 15.8}}, "300 °C": {"log10_of_the_rate_per_s": {"ωB97M-V": -1.0, "PBE0-D3(BJ)": -2.7, "r²SCAN-D4": -2.7, "ωB97M(2)": -2.3, "CCSD(T)": -2.1}, "spread_across_methods_in_powers_of_ten": 1.7, "in_ωB97M-V": {"set_by": "the products' parting", "ΔH_kJ_per_mol": 185, "log10_of_the_prefactor_of_exp(−ΔH/RT)_per_s": 15.9}}, "400 °C": {"log10_of_the_rate_per_s": {"ωB97M-V": 1.5, "PBE0-D3(BJ)": 0.0, "r²SCAN-D4": 0.0, "ωB97M(2)": 0.4, "CCSD(T)": 0.6}, "spread_across_methods_in_powers_of_ten": 1.5, "in_ωB97M-V": {"set_by": "the products' parting", "ΔH_kJ_per_mol": 186, "log10_of_the_prefactor_of_exp(−ΔH/RT)_per_s": 15.9}}}, "species": [{"species": "CI2", "name": "carbon diiodide", "formula": "CI2", "spin": "singlet", "spins_tried": ["singlet", "triplet"], "electronic_energies_of_other_low_spins_over_this_one_kJ_per_mol": {"triplet": {"ωB97M-V": 34.6, "PBE0-D3(BJ)": 20.3, "r²SCAN-D4": 19.6, "ωB97M(2)": 34.6}}, "starts_relaxed": {"by the learned potential": 18, "by DFT, until clearly higher": 6}, "in_PBE0-D3(BJ)": {"bonds_to_the_centre": [{"ligand": "I", "count": 2, "distances_Å": {"C–I": 2.073}, "bond_order": 1.37, "relaxed_force_constant_N_per_m": 206, "ligand's_intrinsic_charge_e": 0.24}], "angles_degrees": {"I–C–I": [114]}, "centre's_charge_e": {"intrinsic": -0.48, "Bader": -0.35}, "dipole_moment_D": 1.16, "highest_filled_level_eV": -6.89, "orbital_gap_eV": 3.42, "zero_point_energy_kJ_per_mol": 7.5, "entropy_at_298_K_J_per_mol_K": 304, "strongest_harmonic_infrared_bands_[cm⁻¹,km/mol]": [[128, 1], [642, 247]], "atoms_Å": "C 0.000 0.000 0.000; I 1.049 0.398 -1.743; I 0.977 -1.293 1.293"}}, {"species": "CI", "name": "carbon monoiodide", "formula": "CI", "spin": "doublet", "⟨S²⟩_in_ωB97M-V": 0.76, "spins_tried": ["doublet", "quartet"], "starts_relaxed": {"by the learned potential": 18, "by DFT, until clearly higher": 2}, "in_PBE0-D3(BJ)": {"bonds_to_the_centre": [{"ligand": "I", "count": 1, "distances_Å": {"C–I": 2.02}, "bond_order": 1.71, "relaxed_force_constant_N_per_m": 274, "ligand's_intrinsic_charge_e": 0.33}], "centre's_charge_e": {"intrinsic": -0.33, "Bader": -0.2}, "centre's_intrinsic_spin_population": 0.96, "dipole_moment_D": 1.75, "highest_filled_level_eV": -6.43, "orbital_gap_eV": 2.78, "zero_point_energy_kJ_per_mol": 3.9, "entropy_at_298_K_J_per_mol_K": 239, "strongest_harmonic_infrared_bands_[cm⁻¹,km/mol]": [[652, 73]], "atoms_Å": "C 0.000 0.000 0.000; I 1.589 -0.164 -1.236"}}, {"species": "I", "name": "iodine atom", "formula": "I", "smiles": "[I]", "spin": "doublet", "⟨S²⟩_in_ωB97M-V": 0.753}], "notes_on_the_results": {"doubts": ["The DFT code warned of CI2 in r²SCAN-D4 (unstable start), so that method's value is less sure."]}, "run_times": ["search over shapes, conformers and spins, with the learned potential OrbMol-v2, 2 runs (2 to 3 atoms): 11 to 13 s each on 4 vCPUs (AMD EPYC).", "PBE0-D3(BJ) relaxations and vibrations, in the DFT code, 3 runs (1 to 3 atoms): 6 to 464 s each on 4 vCPUs (AMD EPYC).", "single points in four functionals, with PBE0's charges and bond orders, in the DFT code, 4 runs (1 to 3 atoms): 7 to 131 s each on 4 vCPUs (AMD EPYC).", "PBE0 single points without and with spin–orbit coupling, in the DFT code, 3 runs (1 to 3 atoms): 4 to 43 s each on 4 vCPUs (AMD EPYC).", "CCSD(T) in a triple-zeta basis, and MP2 in a quadruple-zeta one, in the DFT code (3 atoms): 21 s on 8 vCPUs (AMD EPYC).", "CCSD(T) in a triple-zeta basis, and MP2 in a quadruple-zeta one, in the DFT code, 2 runs (1 to 2 atoms): 5 to 17 s each on 4 vCPUs (AMD EPYC).", "PBE0-D3(BJ) single points of the two unrelaxed fragments, in the DFT code (2 atoms): 11 s on 4 vCPUs (AMD EPYC)."]}